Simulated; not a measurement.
{"formula": "SrS", "space_group": "Fm-3m", "property": "relaxed structure and ground state", "method": {"name": "LAK", "program": "VASP 6.6.1", "in_general": "The crystal is relaxed with density functional theory in VASP, a plane-wave PAW code, using LAK, a meta-GGA functional, with spin. DFT starts from a learned potential's guess (PET-MAD or PET-OMat) where that lies near the starting structure, and from the starting structure too where the guess goes far. A few collinear magnetic orders are tried wherever a moment survives, and the relaxation keeps the starting symmetry unless such an order lowers it. All this is at 0 K, for perfectly ordered crystals, without zero-point energy, spin–orbit coupling, a Hubbard U or long-range dispersion forces. VASP gives the energies, forces and stresses, and our own optimiser moves the atoms and the cell, with the stress corrected for the finite cutoff."}, "values": {"volume_Å3_per_atom": 28.1, "density_g_per_cm3": 3.54, "formation_energy_eV_per_atom": -2.453, "band_gap_eV": 3.19, "least_direct_gap_eV": 3.64, "magnetic_order": "none"}, "structure": {"cell": {"a": 6.08}, "sites": [["Sr", "4a", 0, 0, 0], ["S", "4b", 0.5, 0.5, 0.5]], "relaxed_in": "LAK", "starting_structure": "a measured one from the Crystallography Open Database", "before_relaxation": {"space_group": "Fm-3m", "cell": {"a": 6.019}, "sites": [["Sr", "4a", 0, 0, 0], ["S", "4b", 0.5, 0.5, 0.5]]}}, "measured": ["Measured at an unlisted temperature: a = 6.019 Å (Rutt et al., Chemical Communications, 2006; COD 7101265). The relaxed volume is 3.1% larger."], "notes_on_the_results": {"notes": ["Relaxed SrS: space group Fm-3m, 2 atoms in the primitive cell, 28.10 Å³ per atom, 3.54 g/cm³", "Neighbours: Sr has 6 S at 3.04 Å [SrS₆ octahedron]. S has 6 Sr at 3.04 Å.", "Formation energy: −2.453 eV per atom, from fcc Sr (space group Fm-3m) and orthorhombic S₈ (space group Fddd).", "Magnetism: no moments survive from a start with parallel spins.", "Band gap (LAK): 3.19 eV, indirect, from Γ to X. The least direct gap is 3.64 eV, at X."]}, "run_times": {"this_calculation": ["VASP, LAK single point, 2 runs (2 atoms): 15 s (5×5×5 k-mesh, spin-polarised, light settings) and 39 s (7×7×7 k-mesh) on 4 vCPUs (AMD EPYC).", "The learned potential PET-OMat, finite-difference Hessian to precondition DFT's relaxation (2 atoms): 7 s on 4 vCPUs (AMD EPYC).", "VASP, LAK relaxation (2 atoms, 5×5×5 k-mesh, 3 steps): 53 s on 4 vCPUs (AMD EPYC).", "VASP, LAK single point with band energies (2 atoms, 6×6×6 k-mesh, bands at 52 k-points): 68 s on 4 vCPUs (AMD EPYC).", "Together these used 12 vCPU-minutes."]}}